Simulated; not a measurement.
{"formula": "Au2AlSn", "space_group": "R-3m", "property": "orbital make-up of the electronic states", "method": {"name": "r²SCAN, with Löwdin's projections of the states", "program": "our DFT code", "known_error": "In our tests on 61 crystals, our DFT code and VASP agreed within 0.05 eV on a centre and 1 point on a share nine times in ten, but another choice of orbitals often changes a share by 10 to 60% of itself, and typically moves a centre by 0.1 eV, or by 0.3 for an early metal's d and 0.7 for a metal's p."}, "notes": ["Our DFT code projects the states on free atoms' orbitals, made orthogonal by Löwdin's method, and our own script averages over energy, so counts and shares are approximate.", "A shell's centre is the mean energy of the middle 80% of its filled states, over all its element's atoms, and its marks are the means around their 10% and 90% points. Its count includes its share of the bonds, so a formally empty shell has one too.", "Energies are from the Fermi level, and states are counted down to −12 eV, or −17 for Al 3p, Sn 5s and Sn 5p. A shell may have gaps between its marks, so its centre is a mean and needn't be a level. Weight in a distant band can pull a mark far out, and the centre too.", "Densities of states are of both spins, and are converged to about 5%, except beside narrow peaks and in dips. Those at the Fermi level are averaged over about 0.1 eV, so beside a steep edge they take in its tail.", "The rest of the states lies in shells that aren't named, such as most elements' outer s, or in no orbital, as between the atoms. Most metals' empty p shells aren't projected on, so their neighbours' counts and shares take in part of that weight.", "These states are calculated without spin–orbit coupling, which would split Au 5d and Sn 5p."], "values": {"filled_shells": {"Au 5d": {"electrons_per_atom": 9.6, "centre_eV": -5.0, "lower_mark_eV": -6.3, "upper_mark_eV": -3.4}, "Al 3p": {"electrons_per_atom": 2.2, "centre_eV": -4.28, "lower_mark_eV": -7.8, "upper_mark_eV": -0.8}, "Sn 5s": {"electrons_per_atom": 1.7, "centre_eV": -6.91, "lower_mark_eV": -10.5, "upper_mark_eV": -1.7}, "Sn 5p": {"electrons_per_atom": 2.6, "centre_eV": -3.72, "lower_mark_eV": -8.3, "upper_mark_eV": -0.6}}, "states_at_the_fermi_level_per_eV_per_atom": 0.32, "mean_states_per_eV_per_atom_in_ranges_from_the_fermi_level": {"−1.5 to 0 eV": 0.35, "−0.3 to 0 eV": 0.31, "0 to 0.3 eV": 0.34, "0 to 1.5 eV": 0.32}, "shares_at_the_fermi_level_percent": {"Sn 5p": 36, "Al 3p": 23, "Au 5d": 11, "Sn 5s": 5, "the rest": 25}, "states_at_the_fermi_level_per_eV_per_atom_of_its_element": {"Au 5d": 0.071, "Al 3p": 0.3, "Sn 5s": 0.069, "Sn 5p": 0.47}}, "structure": {"cell": {"a": 3.334, "c": 24.423}, "sites": [["Au", "6c", 0, 0, 0.2601], ["Al", "3a", 0, 0, 0], ["Sn", "3b", 0, 0, 0.5]], "relaxed_in": "r²SCAN", "starting_structure": "a calculated one from the Alexandria database"}, "ground_state": {"method": "r²SCAN", "program": "our DFT code", "energy_above_hull_meV_per_atom": 106, "magnetic_order": "none"}, "notes_on_the_results": {"notes": ["Within 1.5 eV of the Fermi level the density of states, per eV and atom and averaged over about 0.1 eV, is highest (0.39) at −1.05 eV. Within 1.5 eV of the Fermi level it is lowest (0.27) at +1.45 eV."]}, "run_times": {"this_property": ["Our DFT code, r²SCAN single point with density of states (4 atoms, 12×12×12 k-mesh, 23×23×23 k-mesh for the density of states): 19 s on 16 vCPUs (Intel Xeon)."]}}